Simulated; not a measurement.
{"film": "amorphous In–Ga–Zn oxide (In:Ga:Zn = 1:3:6)", "defect": "two H in an oxygen vacancy", "method": "Plane-wave PAW DFT in VASP 6.6.1, with the potentials In_d, Ga_d_GW, Zn, O and H, at 450 eV, in a periodic amorphous cell of about 72 metal atoms, made self-consistent at the one k-point (¼, ¼, ¼). Each run begins with a rough one in PBEsol, which in a charged cell gives a BRMIX warning, as it starts from neutral atoms. Every run is a single point at a structure that r²SCAN relaxed in our DFT code, in a cell that a learned potential had quenched. A defect's structure is a minimum from a search about one site. It needn't be the lowest there, nor its charge the stable one. The cell has one defect for about 100 O, and a uniform background cancels any charge. Its O are matched to the perfect film's by the least movement, which also names any vacant site, and a distance from the defect is from the nearest of that site and its H. r²SCAN and LAK are meta-GGAs, and HSE06 is a screened hybrid. A quadrupole coupling, as NMR sees it, is C_Q = eQV_zz/h, where V_zz is the largest principal value in size of the electric field gradient at the nucleus, with the atoms at rest and no spin. η is that tensor's asymmetry, from 0 to 1, and near 1 the sign of C_Q means little. Q is 2.85783 for ²H, −25.58 for ¹⁷O, 772 for ¹¹⁵In, 107 for ⁷¹Ga and 122 for ⁶⁷Zn, in mb (Pyykkö, Mol. Phys. 116, 1328, 2018), the last good to 8%. The cores are frozen, so their polarisation is left out. The atoms described are any H, any hydroxyl's O, the nearest metal to any H on metal and, where electrons are trapped, the nearby metal or pair of metals whose spheres gain most s electrons in r²SCAN. Beside an H, those must also match the metals that hold the electrons in our DFT code. If that leaves no O or no metal, the most changed one is added, which is that within 4 Å whose 1s level the defect moves most, up or down. In, Ga and Zn count as bonded to O within 2.65, 2.35 and 2.5 Å, and to H within 2.45, 2.2 and 2.25, and H to O within 1.3.", "film's_making": "The film is modelled by 8 cubic, periodic and stoichiometric cells of 154 atoms, with no surface and no hydrogen of their own. A learned potential cooled each from a melt, at 10 K/ps from 1,900 to 700 K, at no pressure. r²SCAN relaxed the cells to zero pressure, though a cube keeps a shear stress of about 1 GPa, and aged them: it put a vacancy (neutral, and +2) or a proton at each O, or a hydride beside each metal atom, relaxed, undid that and relaxed again, and kept any form that was over 0.04 eV lower with no O–O or metal–metal bond. A wider search can still find lower ones. A sputtered or ALD film isn't made so, and its structure may differ.", "known_errors": "Against PySCF's r²SCAN with all electrons in 11 small molecules, the gradients at In, Ga and Zn were on average 10 to 12% too small with the usual potentials, and 2 to 4% with semicore ones, which free the next s and p shells. With either they were about 4% too small at O, and 3% too large at H. In four cells of amorphous InGaZnO₄, semicore potentials raised In's by 10%, Ga's by 9% and Zn's by 4%. No value here is corrected for that. In five defects' cells with the usual potentials, a cutoff of 600 eV or four k-points moved an element's in r²SCAN by under 1% on average. No larger cell was tried, and no second code has repeated a film.", "lab_check": "Against seven measured couplings of Zn, Ga and O in crystalline oxides and hydroxides, r²SCAN's median miss was 20%, which misses our bar of 15%, LAK's 20% and HSE06's 18%. r²SCAN's were 20 to 26% too small at three Ga, 43% at the one Zn, and up to 17% too large at three O. With semicore potentials, which we tried afterwards, its median miss was 18%. We found none at In or H, or in a film.", "series": "Quadrupole couplings: pairs of H in oxygen vacancies in amorphous In–Ga–Zn oxide (In:Ga:Zn = 1:3:6)", "cell": {"name": "cell 8, site 103", "atoms_with_no_defect": "In7 Ga21 Zn42 O84", "side_Å": 12.48, "film's_density_g/cm³": 5.44}, "charge": "0", "hydrogen_is": "two H on metals", "metals_about_the_vacant_site_in_the_perfect_film": "Ga2Zn", "atoms_within_4_Å_of_the_defect_or_described_below,_by_their_numbers_in_this_cell,_xyz_in_Å": "the vacant site: -1.79 0.03 -0.02; H 153: 0.00 0.00 0.00; H 154: -2.34 -0.11 -0.08; Ga 26: 0.37 0.93 -1.25; Ga 16: -2.37 -1.44 0.92; Ga 19: -2.55 0.04 -1.75; Zn 40: -0.25 1.34 1.37; Ga 10: 0.91 -1.33 1.92; O 151: -2.00 1.57 1.94; O 86: 0.21 2.53 -0.22; O 115: -0.75 -2.06 1.41; O 77: -0.97 0.60 -2.47; O 129: 0.85 0.39 2.54; O 132: 2.25 -1.40 0.70; O 133: -4.07 1.09 -1.87; O 120: -3.38 -2.71 0.14; O 82: -3.02 -1.58 -2.39; O 102: -3.13 -1.07 2.51; O 89: 2.00 0.66 -1.98; Zn 53: -3.76 2.18 1.27; O 100: -5.14 0.92 1.10; Ga 24: -4.34 -2.78 -1.46; Zn 33: -5.69 1.20 -0.72; O 113: -3.09 3.50 0.01; Zn 49: 2.07 -0.96 -3.17; Ga 12: 1.75 3.49 0.26; O 103: 1.83 -2.65 -2.25; Zn 55: -3.63 3.21 -1.81", "nuclei": [{"nucleus": "²H of atom 153", "is": "an H on metal", "neighbours_(and_how_many_O_each_metal_has)": "Ga at 1.60 Å (3 O), Zn at 1.93 Å (3 O); nearest O at 2.55 and 2.61 Å", "C_Q_MHz": {"r²SCAN": 0.062, "LAK": 0.065, "HSE06": 0.062}, "η": {"r²SCAN": 0.34, "LAK": 0.32, "HSE06": 0.36}}, {"nucleus": "²H of atom 154", "is": "an H on metal", "neighbours_(and_how_many_O_each_metal_has)": "Ga at 1.67 Å (3 O), Ga at 1.68 Å (3 O); nearest O at 2.65 and 2.77 Å", "C_Q_MHz": {"r²SCAN": 0.085, "LAK": 0.088, "HSE06": 0.088}, "η": {"r²SCAN": 0.25, "LAK": 0.26, "HSE06": 0.25}}, {"nucleus": "¹⁷O of atom 115", "is": "the most changed O within 4 Å", "neighbours_(and_how_many_O_each_metal_has)": "Ga at 1.81 Å (3 O), Ga at 1.88 Å (4 O), Zn at 1.98 Å (4 O)", "from_the_defect_Å": 2.61, "in_the_perfect_film": "Ga at 1.82 Å (4 O), Ga at 1.87 Å (4 O), Zn at 1.94 Å (4 O)", "moved_from_there_Å": 0.24, "in_the_perfect_film_in_r²SCAN": {"C_Q_MHz": 4.26, "η": 0.37}, "C_Q_MHz": {"r²SCAN": 5.04, "LAK": 4.67, "HSE06": 5.24}, "η": {"r²SCAN": 0.33, "LAK": 0.31, "HSE06": 0.36}}, {"nucleus": "⁷¹Ga of atom 26", "is": "the nearest metal to an H on metal", "neighbours": "O at 1.80, 1.84 and 1.91 Å; H at 1.60 Å; nearest metal Zn at 2.72 Å", "from_the_defect_Å": 1.6, "in_the_perfect_film": "O at 1.82, 1.84, 1.86 and 1.90 Å; nearest metal Zn at 2.95 Å", "moved_from_there_Å": 1.06, "in_the_perfect_film_in_r²SCAN": {"C_Q_MHz": 10.6, "η": 0.58}, "C_Q_MHz": {"r²SCAN": 15.4, "LAK": 15.4, "HSE06": 16.2}, "η": {"r²SCAN": 0.81, "LAK": 0.8, "HSE06": 0.79}}, {"nucleus": "⁷¹Ga of atom 16", "is": "the nearest metal to an H on metal", "neighbours": "O at 1.80, 1.80 and 1.81 Å; H at 1.67 Å; nearest metal Ga at 3.05 Å", "from_the_defect_Å": 1.67, "in_the_perfect_film": "O at 1.81, 1.82, 1.83 and 1.83 Å; nearest metal Ga at 3.08 Å", "moved_from_there_Å": 0.12, "in_the_perfect_film_in_r²SCAN": {"C_Q_MHz": -5.0, "η": 0.53}, "C_Q_MHz": {"r²SCAN": 15.8, "LAK": 15.7, "HSE06": 16.8}, "η": {"r²SCAN": 0.48, "LAK": 0.47, "HSE06": 0.46}}], "other_atoms_within_4_Å": {"columns": "the atom (and its neighbours), its distance from the defect in Å, C_Q in MHz in the perfect film in r²SCAN, the same here in r²SCAN, LAK and HSE06, and η here in r²SCAN", "rows": ["Ga 19 (3 O and 1 H, was 4 O) 1.68 -9.4 19.8 19.7 21.0 0.28", "Zn 40 (3 O and 1 H, was 4 O) 1.93 -18.4 40.8 41.2 41.2 0.47", "Ga 10 (4 O) 2.50 18.0 18.8 18.8 19.3 0.34", "O 151 (GaZn2) 2.51 -3.12 4.13 3.87 4.33 0.71", "O 86 (Ga2Zn2) 2.55 2.50 2.24 2.13 2.34 0.75", "O 77 (Ga2Zn) 2.65 5.78 5.35 4.96 5.57 0.36", "O 129 (GaZn2) 2.71 4.23 3.71 3.44 3.89 0.34", "O 132 (In2Ga) 2.74 3.93 3.97 3.68 4.10 0.31", "O 133 (GaZn3) 2.77 3.54 3.61 3.41 3.76 0.96", "O 120 (Ga2Zn) 2.81 4.93 4.98 4.60 5.21 0.59", "O 82 (InGa2Zn) 2.83 -4.02 -4.19 -3.94 -4.40 0.95", "O 102 (InGaZn) 2.88 4.36 4.69 4.39 4.91 0.39", "O 89 (Ga2Zn) 2.89 5.15 5.13 4.85 5.32 0.71", "Zn 53 (4 O) 3.02 34.3 -26.6 -26.8 -27.9 0.88", "O 100 (Zn3) 3.21 4.34 4.16 3.93 4.22 0.43", "Ga 24 (5 O) 3.61 -18.7 -15.9 -16.0 -16.6 0.57", "Zn 33 (4 O) 3.66 12.6 12.7 13.0 13.0 0.85", "O 113 (Zn4) 3.69 1.32 1.29 1.26 1.28 0.71", "Zn 49 (4 O) 3.91 -23.9 -23.1 -23.4 -24.4 0.48", "Ga 12 (4 O) 3.92 -17.0 16.3 16.2 16.8 0.94", "O 103 (InZn3) 3.93 -2.79 -2.58 -2.36 -2.64 0.24", "Zn 55 (4 O) 3.96 -35.3 -35.4 -35.8 -36.8 0.59"]}, "run_times": ["r²SCAN ground state, with core levels and field gradients, in VASP, 2 runs (154 to 155 atoms): 494 to 578 s each on 16 vCPUs (AMD EPYC).", "LAK ground state, with core levels and field gradients, in VASP (155 atoms): 734 s on 16 vCPUs (Intel Xeon).", "HSE06 ground state, with core levels and field gradients, in VASP (155 atoms): 2,859 s on 16 vCPUs (AMD EPYC)."]}